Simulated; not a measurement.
{"formula": "Sr3P6O6N8", "space_group": "P-3", "property": "point defect", "of": {"defect": "Sr vacancy", "site": ["Sr", "2d", "1/3", "2/3", 0.1158]}, "method": {"name": "r²SCAN supercell at one k-point, searched from several starting structures in PBEsol, corrected for its size, and set against HSE06's band edges", "program": "VASP 6.6.1, with our DFT code for the band edges and the permittivity, and pydefect 0.10.1 for the correction", "known_error": "This sort of defect wasn't checked systematically, but donors' levels deeper than 0.1 eV were 0.4 eV from measured ones on average, and anion vacancies' 0.6 eV, and localised holes were up to 0.8 eV too deep; formation energies were 0.5 eV off for Schottky and Frenkel pairs, nearly all in halides, and a like calculation of neutral oxygen vacancies was 0.8 eV off."}, "notes": ["At a charge of 0 or above, the vacancy's holes can bond the anions around it in many ways. So further starting structures brought those anions together, or moved one towards the empty site. The most promising new structures, if any, were also relaxed in r²SCAN, and count where it finds them clearly lower. A still lower one isn't ruled out.", "The remaining notes are on the crystal's structure and ground state.", "The gap in r²SCAN is typically 20 to 30% too narrow, by our tests."], "caution": "Some of these results are doubtful; see the notes after them.", "structure": {"cell": {"a": 7.312, "c": 6.031}, "sites": [["Sr", "1a", 0, 0, 0], ["Sr", "2d", "1/3", "2/3", 0.1158], ["P", "6g", 0.176, 0.3982, 0.6104], ["O", "6g", 0.0739, 0.3641, 0.8387], ["N", "2d", "1/3", "2/3", 0.58], ["N", "6g", 0.0275, 0.3302, 0.3942]], "relaxed_in": "r²SCAN", "starting_structure": "a measured one from the Crystallography Open Database"}, "values": {"host_band_gap_eV": 6.01, "stable_charges": [0, -1, -2], "transition_levels": [{"charges": "0/-1", "above_valence_band_eV": null, "below_conduction_band_eV": null}, {"charges": "-1/-2", "above_valence_band_eV": 1.01, "below_conduction_band_eV": 5.0, "kind": "hole localised at the defect"}], "formation_energy_with_fermi_level_at_valence_band_top_eV": {"0": 5.62, "-1": 6.42, "-2": 7.43}, "formation_energy_with_fermi_level_in_mid_gap_eV": 1.42, "growth_for_these_energies": {"chemical_potentials_from_elements_at_0_K_eV": {"Sr": -3.69}, "in_equilibrium_with": ["elemental P", "solid SrP₂N₄ from the Materials Project", "solid Sr₃(PO₄)₂ from the Materials Project"]}, "unpaired_electrons": {"0": 0, "-1": 1, "-2": 0}, "capture_of_a_carrier": {"charge_before": -1, "captures": "electron", "zero_phonon_line_eV": 5.0, "relaxation_energy_eV": 0.91, "mean_phonon_energy_meV": 95, "huang_rhys_factor": 9.6, "classical_barrier_to_nonradiative_capture_eV": 4.58, "emission_peak_if_radiative_eV": 4.09, "emission_width_at_300_K_eV": 0.71}}, "ground_state": {"method": "r²SCAN", "program": "our DFT code", "energy_above_hull_meV_per_atom": 0, "magnetic_order": "none"}, "notes_on_the_results": {"notes": ["Charges from +2 to −2 were calculated, in a supercell of 69 atoms whose images lie 9.5 Å apart. There, at one mean-value k-point, away from Γ, VASP relaxed 35 defect structures with PBEsol, and then, with r²SCAN, the best at each charge that the defect held. A relaxation stops, often at its first step in the second functional, once it is predicted to gain under 4 meV more in the first or 8 meV in the second, and that gain is counted. One that runs out of steps may have up to 50 meV left. The size correction (after Kumagai and Oba) uses a static permittivity of 9.9 to 12.9 by axis. Of two sites it is on the one that is lowest at a charge of −2, by 0.17 eV in PBEsol. Its other charges were started only there, and on another site its levels may differ.", "Aligned by the mean electrostatic potential, HSE06's valence-band top lies 0.63 eV below r²SCAN's, and its conduction-band bottom 0.24 eV above r²SCAN's, whose gap is 5.14 eV with the supercell's settings. Unless it is said below, a deep level stays put while those edges move, so its depth changes by that edge's shift.", "The level (0/−1) isn't settled, since if the localised hole comes out too deep, it comes out too near the valence band. The crossing (0/−2) doesn't depend on that, and lies 0.90 eV above the valence-band top. At the level (−1/−2) the hole is localised on a pair of N that were 2.64 Å apart. Its energy is taken from the orbital that it empties, in the distorted cell with that orbital filled, since r²SCAN would spread it out, and moves with the valence-band top from r²SCAN to HSE06.", "At a charge of −2, its 6 nearest O (at first 2.66 to 2.89 Å away) move about 0.2 Å outwards, and its 5 nearest N (at first 2.80 to 3.23 Å away) move by up to 0.1 Å outwards and 0.2 Å inwards. At a charge of 0, its 6 nearest O (at first 2.66 to 2.89 Å away) move by up to 0.5 Å outwards and 0.1 Å inwards, and its 5 nearest N (at first 2.80 to 3.23 Å away) move by up to 0.1 Å outwards and 0.4 Å inwards, and two N have formed a bond of 1.51 Å. At a charge of −1 the defect has the localised hole. It is shared by two N, which close from 2.64 to 2.50 Å and hold 49% and 26% of its orbital.", "By these energies the crystal can't form from N₂ and O₂ at 1000 K and 1 bar (−1.03 eV for N and −1.10 eV for O), so the growth that needs the least of those gases is taken, whether or not it is the best.", "At a charge of −1 the defect can capture an electron from the conduction-band bottom, which frees 5.00 eV. The atoms then move, by 1.9 amu^½ Å in mass-weighted distance, and give 0.91 eV to phonons, so the emission peaks at 4.09 eV. Of that relaxation, 0.34 eV is the correction for the cell's size, mostly for the ions' polarisation beyond it. The motion and its forces are only those within the cell. By the forces that set off that motion, the phonons' mean energy is 95 meV, and so the Huang–Rhys factor is 9.6. That makes the band 0.69 eV wide at half its height in the cold, and 0.71 eV at 300 K. The two states' parabolas cross 4.6 eV up, which is the classical barrier to capture without light. Any error in HSE06's gap passes into these energies. Stiff modes rule the phonons' mean energy, so the Huang–Rhys factor is a lower bound. The electron is taken from its band's edge, though by this method it first traps itself in this crystal, by 1.40 eV, which would lower the zero-phonon line by as much. In our tests in GaN, this method's emission peaks were 0.15 to 0.9 eV too low.", "By this method a hole also traps itself in the perfect crystal, by 0.29 eV, so no more than the rest of its depth binds it to the defect.", "These numbers aren't settled, and are only for information. Counted from the valence-band top, the runs put the level (0/−1) at 0.80 eV.", "With the Fermi level less than 2.30 eV below the conduction-band bottom its energy is below zero, so it would form until it had pushed the Fermi level back.", "The charge −1 is stable by only 0.11 eV, which is within this method's error, so it may not be stable at all. HSE06 often makes so wide a gap too narrow, by a few tenths of an eV or, in the widest, by over 2 eV, so levels may lie further from one edge or both than is given, and one just inside the true gap may be missed. The edges' error also passes into the formation energies of charged states, and of those with a shallow or localised carrier."]}, "run_times": {"this_property": ["Our DFT code, r²SCAN single point (23 atoms, 4×4×4 k-mesh): 12 s on 4 vCPUs (AMD EPYC).", "Our DFT code, HSE06 single point with band energies (23 atoms, 3×3×3 k-mesh, bands at 2 k-points): 49 s on 16 vCPUs (AMD EPYC).", "Our DFT code, r²SCAN single point with band energies (23 atoms, 80 k-points, bands at 4 k-points): 10 s on 4 vCPUs (AMD EPYC).", "Our DFT code, r²SCAN DFPT Γ-point phonons, permittivity and Born charges with their ground state (23 atoms, 4×4×4 k-mesh, further k-points of its own for the field's response): 53 s on 16 vCPUs (AMD EPYC).", "pydefect, finite-size charge corrections, 33 runs: 2 to 3 s each on 4 vCPUs, summing to 76 s.", "Its runs, timed or not, include those on the perfect crystal, and any on an element, but not those behind its hull of competing phases."]}}